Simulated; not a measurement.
{"formula": "Mn2I3Br", "space_group": "P3m1", "property": "magnetic ground state among collinear orders", "method": {"name": "r²SCAN+U+rVV10 (U = 1.7 eV on Mn)", "program": "dft", "known_error": "On oxides and halides with a U in our tests, it told rightly whether a magnet has a net moment or is an antiferromagnet in 158 of 184, missed measured ordered moments by 0.3 μB on average, and gave an order to 10 of 11 that really have none. Its competing phases and elements may have used any of our builds. Put on one zero, their energies agreed within 0.13 meV per atom in nine of ten, but about one magnetic run in fifty ended in another state."}, "notes": ["The moments are spins alone, and a site's is that within a sphere whose radius is about 0.4 of its atom's shortest bond.", "A label such as Mn2 counts that element's sites, in the structure's order.", "The values with spin–orbit coupling rest on a further run, with no atom moved and the spins started along c. All the others leave it out.", "In our tests on five chlorides and bromides, the gap in r²SCAN with a U was up to 1.5 eV too narrow.", "With spin–orbit coupling a gap in r²SCAN+U+rVV10 is usually too narrow, so it needn't be nearer the real one than the gap without."], "caution": "Some of these results are doubtful; see the notes after them.", "structure": {"cell": {"a": 4.083, "c": 13.379}, "sites": [["Mn", "1a", 0, 0, 0], ["Mn", "1b", "1/3", "2/3", 0.4824], ["I", "1a", 0, 0, 0.3563], ["I", "1b", "1/3", "2/3", 0.8732], ["I", "1c", "2/3", "1/3", 0.6091], ["Br", "1c", "2/3", "1/3", 0.1062]], "relaxed_in": "r²SCAN+U+rVV10 (U = 1.7 eV on Mn)", "starting_structure": "a calculated one, made by putting other elements into a structure from the Materials Project or the Crystallography Open Database and relaxing it with the learned potential PET-OMat"}, "values": {"magnetic_order": "ferrimagnetic", "kind_of_order_is_decided_in_this_method": true, "net_moment_μB_per_formula_unit": 0.0, "site_moments_μB": {"Mn2": 4.62, "Mn1": -4.59, "I1": 0.06, "I3": 0.06, "I2": -0.06, "Br": -0.05}, "with_spin_orbit": {"sizes_of_spin_moments_μB": {"Mn": 4.6}}, "without_it_on_the_same_k_points": {"sizes_of_spin_moments_μB": {"Mn": 4.6}}, "list_of_orders": [{"order": "the ground state's order (spins opposed in none of the Mn2–Mn2 pairs at 4.08 Å, all of the Mn1–Mn2 pairs at 6.88 Å and all at 7.32 Å)", "energy_meV_per_magnetic_atom": -1.0}, {"order": "spins opposed in none of the Mn2–Mn2 pairs at 4.08 Å, none of the Mn1–Mn2 pairs at 6.88 Å and all at 7.32 Å", "energy_meV_per_magnetic_atom": -0.6}, {"order": "spins opposed in none of the Mn2–Mn2 pairs at 4.08 Å, all of the Mn1–Mn2 pairs at 6.88 Å and none at 7.32 Å", "energy_meV_per_magnetic_atom": -0.5}, {"order": "parallel spins", "energy_meV_per_magnetic_atom": 0}]}, "ground_state": {"method": "r²SCAN+U+rVV10", "program": "dft", "energy_above_hull_meV_per_atom": 12}, "notes_on_the_results": {"notes": ["By their coarse meshes of k-points, the list's energies can be several meV off.", "The crystal's relaxation began in space group Cm with 6 atoms in the primitive cell, and ended within 0.03 Å of the higher symmetry of space group P3m1.", "Its opposed Mn moments are equal, as in an antiferromagnet, and it counts as ferrimagnetic only because no symmetry relates their sites. Spins are parallel out to 4.08 Å, and opposed in all of the Mn1–Mn2 pairs at 6.87 Å and in none of the Mn1–Mn1 pairs at 7.07 Å.", "This is the lowest state found from 16 collinear starts. The list's distances and energies, per Mn, are from rougher runs with fewer k-points, on the structure relaxed from parallel spins. With the two compared states relaxed and with the full k-points, this state lies 1.0 meV per Mn below parallel spins. The list leaves out further states, from −0.3 up."]}}